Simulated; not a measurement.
{"formula": "Ba2Zn2O2TeSe", "space_group": "P3m1", "property": "surface energy and band edges", "of": {"face": "(1 1 -2 0)", "termination": "Ba2Zn2O2TeSe, with Ba2Zn2O2TeSe at 2.12 Å beneath it as cut"}, "method": {"name": "r²SCAN on a slab, with HSE06 for the band edges that are marked so", "program": "dft", "known_error": "In our tests on ten faces, ionisation energies were on average 0.4 eV off in HSE06 and 0.8 in r²SCAN, and up to 1.1 and 1.7 too low (MgO), and seven faces' affinities 0.3 and 0.4 eV off on average, and up to 0.9 and 1.2; the surface energy is untested."}, "notes": ["The slab is bare and stoichiometric. A learned potential (PET-OMat) chose its cut and starting positions, from which r²SCAN relaxed it, with its middle held. A reconstruction may have been missed.", "The remaining notes are on the crystal's structure and ground state.", "The gap of an oxide of Zn, Cd, In or tetravalent Sn in r²SCAN is often half the real one.", "With spin–orbit coupling a gap in r²SCAN is usually too narrow, so it needn't be nearer the real one than the gap without."], "values": {"surface_energy_J_per_m2": 0.43, "ionisation_energy_eV": 3.86, "electron_affinity_eV": 2.38, "ionisation_energy_hse06_eV": 4.12, "electron_affinity_hse06_eV": 2.18, "gap_at_face_eV": 1.48, "tensile_surface_stress_averaged_over_directions_N_per_m": -0.2, "outer_atoms_move_out_from_slab_middle_A": {"Zn": {"least": -0.83, "greatest": -0.51}, "O": -0.44, "Ba": 0.04, "Se": -0.16, "Te": 0.34}}, "structure": {"cell": {"a": 4.248, "c": 12.517}, "sites": [["Ba", "1a", 0, 0, 0], ["Ba", "1b", "1/3", "2/3", 0.4819], ["Zn", "1c", "2/3", "1/3", 0.2711], ["Zn", "1c", "2/3", "1/3", 0.7892], ["O", "1c", "2/3", "1/3", 0.4217], ["O", "1c", "2/3", "1/3", 0.9403], ["Te", "1a", 0, 0, 0.7044], ["Se", "1b", "1/3", "2/3", 0.2038]], "relaxed_in": "r²SCAN", "starting_structure": "a calculated one from the Open Quantum Materials Database", "slab": {"atoms": 64, "thickness_A": 17.0, "surface_cell": {"a": 7.36, "b": 12.52, "gamma": 90.0}}}, "ground_state": {"method": "r²SCAN", "program": "dft", "energy_above_hull_meV_per_atom": 43, "magnetic_order": "none"}, "notes_on_the_results": {"notes": ["The cut breaks 4.3 Ba–O (2.56 to 2.57 Å), 2.2 Ba–Se (3.54 Å), 2.2 Ba–Te (3.71 Å), 2.2 Zn–Se (2.59 Å) and 2.2 Zn–Te (2.67 Å) bonds per nm², for the two new faces together.", "The values leave out spin–orbit coupling, which takes the crystal's gap from 1.48 to 1.22 eV, and can move both band edges."]}, "run_times": {"this_property": ["The learned potential PET-OMat, first guess at the structure, which DFT may not use (8 atoms): 9 s on 4 vCPUs (Intel Xeon).", "The learned potential PET-OMat, screening and relaxations of candidate slabs, 4 runs (at most 128 atoms): from 28 s (1 face) to 2.6 min (12 faces) on 16 vCPUs (AMD EPYC), summing to 4.7 min.", "r²SCAN relaxation in a fixed cell, 4 runs (cell with vacuum): from 25 s (24 atoms, 8 k-points, 6 steps) to 61 s (64 atoms, 6 k-points, 5 steps) on 16 vCPUs (Intel Xeon), summing to 3.0 min.", "r²SCAN single point, 10 runs: from 20 s (40 atoms, 6 k-points, cell with vacuum) to 3.9 min (40 atoms, 65 k-points, cell with vacuum) on 16 vCPUs (Intel Xeon), summing to 12 min.", "r²SCAN single point, 7 runs: from 11 s (8 atoms, 70 k-points) to 46 s (24 atoms, 10 k-points, cell with vacuum) on 4 vCPUs, summing to 2.7 min.", "r²SCAN single point with band energies, 2 runs (cell with vacuum): 1.8 min (40 atoms, 10 k-points, bands at 21 k-points) and 2.2 min (64 atoms, 6 k-points, bands at 17 k-points) on 16 vCPUs (Intel Xeon).", "r²SCAN single point with band energies, 2 runs (8 atoms, bands at 1 k-point): 7 s (50 k-points) and 11 s (144 k-points) on 4 vCPUs (Intel Xeon).", "HSE06 single point, 3 runs: from 19 s (24 atoms, 3 k-points, cell with vacuum) to 34 s (40 atoms, 2 k-points, cell with vacuum) on 16 vCPUs, summing to 74 s.", "Together these used 6.9 vCPU-hours.", "These runs were for 4 cuts of its faces together."]}}